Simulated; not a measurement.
{"formula": "ZrNiPt", "space_group": "Cmcm", "property": "electric field gradients and quadrupole couplings", "method": {"name": "r²SCAN", "program": "our DFT code", "known_error": "These runs use's own PAW data, which differ from the ground state's."}, "notes": ["The gradients are for atoms at rest. Vzz is the tensor's principal value of largest size. A coupling is the size of eQVzz/h, for the isotope's tabulated quadrupole moment Q (Stone, IAEA, INDC(NDS)-0833, 2021).", "Spin–orbit coupling is left out, which can move the gradients at and beside Pt. In our tests it moved some heavy elements' by next to nothing, and Bi's in Bi₂Se₃ by over half.", "We haven't compared a gradient at Pt with measurement, so the known error doesn't cover it."], "caution": "Some of these results are doubtful; see the notes after them.", "values": {"sites": {"Zr": {"Vzz_1e21_V_per_m2": -4.35, "asymmetry": 0.24, "isotope": "91Zr", "quadrupole_coupling_size_MHz": 18.5, "highest_NQR_line_MHz": 5.5}, "Ni": {"Vzz_1e21_V_per_m2": -3.74, "asymmetry": 0.04, "isotope": "61Ni", "quadrupole_coupling_size_MHz": 14.7, "highest_NQR_line_MHz": 7.33}, "Pt": {"Vzz_1e21_V_per_m2": 19.9, "asymmetry": 0.85, "Vzz_axis": "at 83° to its shortest bond (to Ni)"}}}, "structure": {"cell": {"a": 4.039, "b": 8.665, "c": 5.369}, "sites": [["Zr", "4c", 0, 0.3084, 0.25], ["Ni", "4c", 0, 0.6099, 0.25], ["Pt", "4a", 0, 0, 0]], "relaxed_in": "r²SCAN", "starting_structure": "a calculated one from the Alexandria database"}, "ground_state": {"method": "r²SCAN", "program": "our DFT code", "energy_above_hull_meV_per_atom": 61, "magnetic_order": "none"}, "notes_on_the_results": {"notes": ["By Löwdin's projections in our DFT code, Pt's d orbitals hold 8.95 electrons, and dxy + dx²−y² − (dxz + dyz)/2 − dz² is −0.06, with z along the axis of Vzz. These counts move charge from anions to cations, so they compare only between sites with like neighbours, and to about 0.03 electron. A positive imbalance makes Vzz more positive, but uneven p orbitals, which aren't counted, often outweigh it.", "The gradient at Pt is what is left of large parts that cancel.", "The gradient at Ni is less sure than the known error says. In our repeats of gradients over 0.3 × 10²¹ V/m² that passed our other checks, our DFT code's and VASP's sizes differed by over a quarter at 17 of 48 sites of Ni, against 4% of the sites of most other elements.", "At Zr and Ni, a coarser mesh of k-points may change the gradient by up to a quarter, or by 0.04 × 10²¹ V/m² where it is small.", "Where the asymmetry is near 1, Vzz's sign and axis say little."]}, "run_times": {"this_property": ["Our DFT code, r²SCAN single point with electric field gradients (6 atoms, 4,160 k-points): 83 s on 4 vCPUs (Intel Xeon).", "Our DFT code, r²SCAN single point with electric field gradients on a coarser k-mesh as a check (6 atoms, 1,920 k-points): 48 s on 4 vCPUs (Intel Xeon).", "Our DFT code, r²SCAN single point (6 atoms, 960 k-points): 22 s on 4 vCPUs (AMD EPYC).", "Together these used 10 vCPU-minutes."]}}